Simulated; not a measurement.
{"formula": "YAl3O6", "space_group": "C2/c", "property": "Seebeck coefficient against doping and temperature", "of": {"carriers": "electrons"}, "method": {"name": "Boltzmann equation at a constant relaxation time, on r²SCAN's bands with spin–orbit coupling", "program": "The DFT code and BoltzTraP2 26.3.1", "known_error": "In our only tests with gaps over 1 eV in r²SCAN, on three oxides and TiCoSb, whose gaps reach 2.2 eV, it fell short of all 14 measured coefficients, typically by a third."}, "notes": ["BoltzTraP2 interpolated the bands from 175 k-points that symmetry leaves distinct, and misses further points near the edges by about 1 meV.", "Each mass is that of one parabolic band with as many electrons and the same conductivity or Seebeck coefficient.", "The values without an axis are for grains of all orientations side by side. In so low a symmetry the axes are the conductivity's principal ones, which are found anew at each doping and temperature.", "While one sign of carrier conducts, the coefficient depends on how the relaxation time changes with energy, and not on its length. The second set of values has scattering in proportion to the density of states, which in doped crystals missed measurements by more, nearly always falling short, and sometimes had the wrong sign.", "The highest power factor is sought among the dopings of 10¹⁷ to 10²¹ per cm³ that give the coefficient the carriers' own sign, and leave the Fermi level within 0.5 eV of the gap.", "Doping only moves the Fermi level in the static crystal's bands, which is crude at 10²¹ per cm³. Phonon drag and polarons are left out, and whether the crystal can be so doped or so heated isn't calculated.", "The remaining notes are on the crystal's structure and ground state.", "The gap in r²SCAN is typically 20 to 30% too narrow, by our tests."], "caution": "Some of these results are doubtful; see the notes after them.", "values": {"net_doping_per_cm3": [1e+18, 1e+19, 1e+20, 1e+21], "seebeck_coefficient_microvolt_per_K": {"300 K": [-408, -217, -71, null], "600 K": [-499, -304, -129, -29], "900 K": [-554, -357, -172, -46]}, "seebeck_coefficient_with_scattering_by_density_of_states_microvolt_per_K": {"300 K": [-355, -170, -41, null], "600 K": [-444, -250, -82, 24], "900 K": [-495, -299, -116, 21]}, "seebeck_coefficient_by_axis_microvolt_per_K": {"best conducting": {"300 K": [-408, -218, -72, null], "600 K": [-501, -305, -131, -33], "900 K": [-557, -360, -176, -51]}, "second": {"300 K": [-408, -217, -71, null], "600 K": [-500, -304, -130, -35], "900 K": [-555, -358, -174, -51]}, "third": {"300 K": [-407, -216, -70, null], "600 K": [-496, -301, -125, -15], "900 K": [-548, -352, -166, -29]}}, "conductivity_over_relaxation_time_1e18_per_ohm_m_s": {"300 K": [0.053, 0.52, 4.8, null], "600 K": [0.049, 0.49, 4.5, 26], "900 K": [0.045, 0.45, 4.2, 23]}, "conductivity_over_relaxation_time_by_axis_1e18_per_ohm_m_s": {"best conducting": {"300 K": [0.059, 0.58, 5.4, null], "600 K": [0.055, 0.55, 5.2, 31], "900 K": [0.051, 0.51, 4.8, 28]}, "second": {"300 K": [0.052, 0.51, 4.7, null], "600 K": [0.049, 0.48, 4.5, 27], "900 K": [0.045, 0.44, 4.1, 24]}, "third": {"300 K": [0.048, 0.47, 4.3, null], "600 K": [0.044, 0.44, 4.0, 19], "900 K": [0.04, 0.39, 3.6, 17]}}, "fermi_level_above_the_conduction_band_bottom_eV": {"300 K": [-0.06, 0.01, 0.14, null], "600 K": [-0.17, -0.05, 0.12, 0.5], "900 K": [-0.31, -0.13, 0.09, 0.46]}, "conductivity_mass_in_electron_masses": {"300 K": [0.53, 0.54, 0.59, null], "600 K": [0.57, 0.58, 0.62, 1.1], "900 K": [0.63, 0.63, 0.68, 1.2]}, "seebeck_mass_in_electron_masses": {"300 K": [0.51, 0.51, 0.53, null], "600 K": [0.52, 0.52, 0.53, 0.49], "900 K": [0.53, 0.53, 0.54, 0.51]}, "highest_power_factor_over_relaxation_time_1e10_W_per_m_K2_s": {"300 K": 2.9, "600 K": 7.6, "900 K": 13}, "doping_at_that_power_factor_per_cm3": {"300 K": 3e+19, "600 K": 8e+19, "900 K": 1e+20}, "seebeck_coefficient_at_that_power_factor_microvolt_per_K": {"300 K": -136, "600 K": -141, "900 K": -151}, "gap_of_these_bands_eV": 5.25}, "structure": {"cell": {"a": 9.83, "b": 8.524, "c": 5.253, "beta": 104.29}, "sites": [["Y", "4e", 0, 0.1819, 0.25], ["Al", "4e", 0, 0.5869, 0.25], ["Al", "8f", 0.2141, 0.1011, 0.7844], ["O", "8f", 0.1015, 0.4113, 0.1199], ["O", "8f", 0.1255, 0.2711, 0.6566], ["O", "8f", 0.1399, -0.0329, 0.5326]], "relaxed_in": "r²SCAN", "starting_structure": "a calculated one from the Alexandria database"}, "ground_state": {"method": "r²SCAN", "program": "dft", "energy_above_hull_meV_per_atom": 42, "magnetic_order": "none"}, "notes_on_the_results": {"notes": ["The bands have a gap of 5.25 eV, against a gap of 5.25 eV without spin–orbit coupling.", "Within 0.3 eV of their bottom, the conduction bands have minima at Γ (one valley).", "A null Seebeck coefficient at one doping is where the Fermi level would lie over 0.5 eV beyond the gap, which wasn't calculated.", "The remaining notes are on the crystal's structure and ground state.", "The crystal's relaxation moved far from the starting structure."]}, "run_times": {"this_property": ["r²SCAN+SOC single point with band energies, 3 runs (20 atoms, 48 k-points): from 13 s (bands at 55 k-points) to 27 s (bands at 131 k-points) on 16 vCPUs (AMD EPYC), summing to 54 s.", "BoltzTraP2, band interpolation and Boltzmann transport (20 atoms, 11 bands, 175 irreducible k-points): 7 s on 4 vCPUs (AMD EPYC).", "BoltzTraP2, band interpolation and search for valleys (20 atoms, 11 bands, 175 irreducible k-points): 3 s on 4 vCPUs (AMD EPYC).", "Together these used 15 vCPU-minutes."]}}